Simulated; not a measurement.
{"material": "amorphous Y₀.₈Si₀.₂O₁.₁₆N₀.₂₉ on 4H-SiC", "family": "amorphous insulators on GaN and silicon carbide", "design": {"channel": "4H-SiC", "host": "Y", "guest": "Si", "share": 0.2, "nitrogen": 0.2}, "what": "one periodic stack of amorphous Y₀.₈Si₀.₂O₁.₁₆N₀.₂₉ and 4H-SiC(0001), with two interfaces", "formula": "Y32C120H24N14O55Si128", "method": "Quenched from the melt with the learned potential PET-MAD, and partly relaxed in r²SCAN with the channel's inner planes held. The barriers use this stack's line-up, HSE06 edges for the channel, and dielectric-dependent PBE0 edges for the vibrating glass. The channel is two mirrored halves, whose backs are capped with hydrogen and face each other across a gap.", "check_against_measurements": {"summary": "Barriers for holes were compared with 18 photoemission values from three groups, mostly of simple oxides on GaN. A change of insulator within one group's values was 0.63 eV off, against 1.03 eV for predicting no change, but among the metal oxides alone it was hardly better than predicting no change. Barriers for electrons failed the same check (1.6 eV off, no better than no change), and oxynitrides, the interface's own dipole and the other properties are unchecked.", "properties": {"barrier for holes": {"bar": "missed, with an error in a change of 0.63 eV, where 0.5 was allowed and predicting no change gives 1.03", "least_change_taken_as_resolved": "0.65 eV"}}, "failed": {"barrier for electrons": "an error in a change of 1.63 eV, against a bar of 0.50 and 1.60 for predicting no change"}}, "known_limit": "Against 12 measured cases on GaN and SiC, ten of this method's conduction edges were within about 0.8 eV, as often high as low. MgO's was about 3 eV too low, and that of an oxide of Al and Ti 1.5 eV too high. So a change in the barrier for electrons between insulators was no better than predicting none.", "caveats": ["By our own rule, a cell is partly crystallised if its cations' strongest Bragg peak is over half a perfect crystal's. Glassy ones have 0.15 to 0.4 of it, and some lie between.", "The hybrid's gaps of these glasses can miss those of real films by about 2 eV either way. Silica's is 9.9 eV against a measured 8.9 (Afanas'ev and Stesmans, 2000), and MgO's barriers on GaN are 2.3 eV for holes and 0.1 for electrons, against a measured 1.2 and 2.8 (Supardan and colleagues, 2019)."], "quench_ps": 13.8, "partly_crystallised": false, "strongest_bragg_peak_of_the_cations": 0.361, "barriers_ev": {"electrons": 0.405, "holes": 1.025}, "r2scan_gap_at_one_k_point_ev": 1.164, "largest_force_left_ev_angstrom": 0.065, "structure_from_learned_potential": {"lattice_angstrom": [[9.228, 5.328, 0.0], [-9.228, 5.328, 0.0], [0.0, 0.0, 45.554]], "sites_fractional": [["Si", 0.9996, 0.502, 0.6036], ["Si", 0.1664, 0.8378, 0.6076], ["Si", 0.0042, 0.0037, 0.6021], ["Si", 0.1664, 0.3369, 0.6005], ["Si", 0.3343, 0.6708, 0.6041], ["Si", 0.3349, 0.1715, 0.6005], ["Si", 0.5005, 0.5071, 0.5969], ["Si", 0.6673, 0.8348, 0.5996], ["Si", 0.5064, 0.0049, 0.6029], ["Si", 0.6706, 0.3348, 0.6015], ["Si", 0.8318, 0.6673, 0.6008], ["Si", 0.8351, 0.1691, 0.6029], ["C", 0.1678, 0.6717, 0.5908], ["C", 0.3345, 0.0013, 0.59], ["C", 0.1675, 0.1698, 0.5874], ["C", 0.3314, 0.5042, 0.5871], ["C", 0.5002, 0.8355, 0.588], ["C", 0.5035, 0.3382, 0.5876], ["C", 0.669, 0.671, 0.5858], ["C", 0.8353, 0.0019, 0.5887], ["C", 0.6694, 0.1687, 0.5879], ["C", 0.8348, 0.5018, 0.5879], ["C", 0.0025, 0.8358, 0.5892], ["C", 0.9994, 0.3358, 0.5876], ["Si", 0.1669, 0.6682, 0.5479], ["Si", 0.3328, 0.9989, 0.5475], ["Si", 0.1663, 0.1669, 0.5461], ["Si", 0.332, 0.501, 0.5458], ["Si", 0.4994, 0.8336, 0.5465], ["Si", 0.5008, 0.3338, 0.5459], ["Si", 0.6676, 0.6678, 0.5451], ["Si", 0.8338, 0.0006, 0.5465], ["Si", 0.6674, 0.1669, 0.5465], ["Si", 0.8341, 0.5, 0.5465], ["Si", 0.0015, 0.8338, 0.5471], ["Si", 0.9994, 0.334, 0.5465], ["C", 0.1667, 0.5, 0.5326], ["C", 0.3333, 0.8333, 0.5326], ["C", 0.1667, 1.0, 0.5326], ["C", 0.3333, 0.3333, 0.5326], ["C", 0.5, 0.6667, 0.5326], ["C", 0.5, 0.1667, 0.5326], ["C", 0.6667, 0.5, 0.5326], ["C", 0.8333, 0.8333, 0.5326], ["C", 0.6667, 1.0, 0.5326], ["C", 0.8333, 0.3333, 0.5326], ["C", 0.0, 0.6667, 0.5326], ["C", 0.0, 0.1667, 0.5326], ["Si", 0.1667, 0.5, 0.491], ["Si", 0.3333, 0.8333, 0.491], ["Si", 0.1667, 1.0, 0.491], ["Si", 0.3333, 0.3333, 0.491], ["Si", 0.5, 0.6667, 0.491], ["Si", 0.5, 0.1667, 0.491], ["Si", 0.6667, 0.5, 0.491], ["Si", 0.8333, 0.8333, 0.491], ["Si", 0.6667, 1.0, 0.491], ["Si", 0.8333, 0.3333, 0.491], ["Si", 0.0, 0.6667, 0.491], ["Si", 0.0, 0.1667, 0.491], ["C", 0.1667, 0.6667, 0.4772], ["C", 0.3333, 0.0, 0.4772], ["C", 0.1667, 0.1667, 0.4772], ["C", 0.3333, 0.5, 0.4772], ["C", 0.5, 0.8333, 0.4772], ["C", 0.5, 0.3333, 0.4772], ["C", 0.6667, 0.6667, 0.4772], ["C", 0.8333, 0.0, 0.4772], ["C", 0.6667, 0.1667, 0.4772], ["C", 0.8333, 0.5, 0.4772], ["C", 0.0, 0.8333, 0.4772], ["C", 0.0, 0.3333, 0.4772], ["Si", 0.1667, 0.6667, 0.4357], ["Si", 0.3333, 0.0, 0.4357], ["Si", 0.1667, 0.1667, 0.4357], ["Si", 0.3333, 0.5, 0.4357], ["Si", 0.5, 0.8333, 0.4357], ["Si", 0.5, 0.3333, 0.4357], ["Si", 0.6667, 0.6667, 0.4357], ["Si", 0.8333, 0.0, 0.4357], ["Si", 0.6667, 0.1667, 0.4357], ["Si", 0.8333, 0.5, 0.4357], ["Si", 0.0, 0.8333, 0.4357], ["Si", 0.0, 0.3333, 0.4357], ["C", 1.0, 0.5, 0.4221], ["C", 0.1667, 0.8333, 0.4221], ["C", 0.0, 0.0, 0.4221], ["C", 0.1667, 0.3333, 0.4221], ["C", 0.3333, 0.6667, 0.4221], ["C", 0.3333, 0.1667, 0.4221], ["C", 0.5, 0.5, 0.4221], ["C", 0.6667, 0.8333, 0.4221], ["C", 0.5, 1.0, 0.4221], ["C", 0.6667, 0.3333, 0.4221], ["C", 0.8333, 0.6667, 0.4221], ["C", 0.8333, 0.1667, 0.4221], ["Si", 1.0, 0.5, 0.3805], ["Si", 0.1667, 0.8333, 0.3805], ["Si", 0.0, 0.0, 0.3805], ["Si", 0.1667, 0.3333, 0.3805], ["Si", 0.3333, 0.6667, 0.3805], ["Si", 0.3333, 0.1667, 0.3805], ["Si", 0.5, 0.5, 0.3805], ["Si", 0.6667, 0.8333, 0.3805], ["Si", 0.5, 1.0, 0.3805], ["Si", 0.6667, 0.3333, 0.3805], ["Si", 0.8333, 0.6667, 0.3805], ["Si", 0.8333, 0.1667, 0.3805], ["C", 0.1667, 0.6667, 0.3666], ["C", 0.3333, 0.0, 0.3666], ["C", 0.1667, 0.1667, 0.3666], ["C", 0.3333, 0.5, 0.3666], ["C", 0.5, 0.8333, 0.3666], ["C", 0.5, 0.3333, 0.3666], ["C", 0.6667, 0.6667, 0.3666], ["C", 0.8333, 0.0, 0.3666], ["C", 0.6667, 0.1667, 0.3666], ["C", 0.8333, 0.5, 0.3666], ["C", 0.0, 0.8333, 0.3666], ["C", 0.0, 0.3333, 0.3666], ["H", 0.1667, 0.6667, 0.3432], ["H", 0.3333, 0.0, 0.3432], ["H", 0.1667, 0.1667, 0.3432], ["H", 0.3333, 0.5, 0.3432], ["H", 0.5, 0.8333, 0.3432], ["H", 0.5, 0.3333, 0.3432], ["H", 0.6667, 0.6667, 0.3432], ["H", 0.8333, 0.0, 0.3432], ["H", 0.6667, 0.1667, 0.3432], ["H", 0.8333, 0.5, 0.3432], ["H", 0.0, 0.8333, 0.3432], ["H", 0.0, 0.3333, 0.3432], ["Si", 0.9959, 0.5087, 0.9997], ["Si", 0.1686, 0.8364, 0.0047], ["Si", 0.0053, 0.0053, 0.9962], ["Si", 0.164, 0.3387, 0.9987], ["Si", 0.329, 0.6687, 0.0015], ["Si", 0.3367, 0.1705, 0.9993], ["Si", 0.4921, 0.4989, 0.0007], ["Si", 0.6604, 0.8331, 0.9984], ["Si", 0.5016, 0.0021, 0.9991], ["Si", 0.6653, 0.3348, 0.0014], ["Si", 0.8259, 0.6686, 0.9967], ["Si", 0.8333, 0.1674, 0.9983], ["C", 0.164, 0.668, 0.0157], ["C", 0.3366, 0.0043, 0.014], ["C", 0.1677, 0.1712, 0.0125], ["C", 0.328, 0.5016, 0.0145], ["C", 0.498, 0.8355, 0.0139], ["C", 0.4987, 0.3347, 0.0148], ["C", 0.6623, 0.6684, 0.013], ["C", 0.8337, 0.9996, 0.0119], ["C", 0.6669, 0.1671, 0.0137], ["C", 0.83, 0.5051, 0.0138], ["C", 0.9976, 0.8352, 0.0125], ["C", 0.9973, 0.3379, 0.0126], ["Si", 0.166, 0.6665, 0.0563], ["Si", 0.3342, 0.0009, 0.0555], ["Si", 0.1665, 0.1676, 0.0543], ["Si", 0.3322, 0.4998, 0.0554], ["Si", 0.5004, 0.8339, 0.0551], ["Si", 0.4996, 0.3335, 0.0554], ["Si", 0.6665, 0.6672, 0.0546], ["Si", 0.8338, 0.9998, 0.054], ["Si", 0.6669, 0.1664, 0.055], ["Si", 0.8327, 0.5013, 0.0549], ["Si", 0.9992, 0.8335, 0.0547], ["Si", 0.9993, 0.334, 0.0545], ["C", 0.1667, 0.5, 0.069], ["C", 0.3333, 0.8333, 0.069], ["C", 0.1667, 1.0, 0.069], ["C", 0.3333, 0.3333, 0.069], ["C", 0.5, 0.6667, 0.069], ["C", 0.5, 0.1667, 0.069], ["C", 0.6667, 0.5, 0.069], ["C", 0.8333, 0.8333, 0.069], ["C", 0.6667, 1.0, 0.069], ["C", 0.8333, 0.3333, 0.069], ["C", 0.0, 0.6667, 0.069], ["C", 0.0, 0.1667, 0.069], ["Si", 0.1667, 0.5, 0.1105], ["Si", 0.3333, 0.8333, 0.1105], ["Si", 0.1667, 1.0, 0.1105], ["Si", 0.3333, 0.3333, 0.1105], ["Si", 0.5, 0.6667, 0.1105], ["Si", 0.5, 0.1667, 0.1105], ["Si", 0.6667, 0.5, 0.1105], ["Si", 0.8333, 0.8333, 0.1105], ["Si", 0.6667, 1.0, 0.1105], ["Si", 0.8333, 0.3333, 0.1105], ["Si", 0.0, 0.6667, 0.1105], ["Si", 0.0, 0.1667, 0.1105], ["C", 0.1667, 0.6667, 0.1244], ["C", 0.3333, 0.0, 0.1244], ["C", 0.1667, 0.1667, 0.1244], ["C", 0.3333, 0.5, 0.1244], ["C", 0.5, 0.8333, 0.1244], ["C", 0.5, 0.3333, 0.1244], ["C", 0.6667, 0.6667, 0.1244], ["C", 0.8333, 0.0, 0.1244], ["C", 0.6667, 0.1667, 0.1244], ["C", 0.8333, 0.5, 0.1244], ["C", 0.0, 0.8333, 0.1244], ["C", 0.0, 0.3333, 0.1244], ["Si", 0.1667, 0.6667, 0.1658], ["Si", 0.3333, 0.0, 0.1658], ["Si", 0.1667, 0.1667, 0.1658], ["Si", 0.3333, 0.5, 0.1658], ["Si", 0.5, 0.8333, 0.1658], ["Si", 0.5, 0.3333, 0.1658], ["Si", 0.6667, 0.6667, 0.1658], ["Si", 0.8333, 0.0, 0.1658], ["Si", 0.6667, 0.1667, 0.1658], ["Si", 0.8333, 0.5, 0.1658], ["Si", 0.0, 0.8333, 0.1658], ["Si", 0.0, 0.3333, 0.1658], ["C", 1.0, 0.5, 0.1795], ["C", 0.1667, 0.8333, 0.1795], ["C", 0.0, 0.0, 0.1795], ["C", 0.1667, 0.3333, 0.1795], ["C", 0.3333, 0.6667, 0.1795], ["C", 0.3333, 0.1667, 0.1795], ["C", 0.5, 0.5, 0.1795], ["C", 0.6667, 0.8333, 0.1795], ["C", 0.5, 1.0, 0.1795], ["C", 0.6667, 0.3333, 0.1795], ["C", 0.8333, 0.6667, 0.1795], ["C", 0.8333, 0.1667, 0.1795], ["Si", 1.0, 0.5, 0.2211], ["Si", 0.1667, 0.8333, 0.2211], ["Si", 0.0, 0.0, 0.2211], ["Si", 0.1667, 0.3333, 0.2211], ["Si", 0.3333, 0.6667, 0.2211], ["Si", 0.3333, 0.1667, 0.2211], ["Si", 0.5, 0.5, 0.2211], ["Si", 0.6667, 0.8333, 0.2211], ["Si", 0.5, 1.0, 0.2211], ["Si", 0.6667, 0.3333, 0.2211], ["Si", 0.8333, 0.6667, 0.2211], ["Si", 0.8333, 0.1667, 0.2211], ["C", 0.1667, 0.6667, 0.2349], ["C", 0.3333, 0.0, 0.2349], ["C", 0.1667, 0.1667, 0.2349], ["C", 0.3333, 0.5, 0.2349], ["C", 0.5, 0.8333, 0.2349], ["C", 0.5, 0.3333, 0.2349], ["C", 0.6667, 0.6667, 0.2349], ["C", 0.8333, 0.0, 0.2349], ["C", 0.6667, 0.1667, 0.2349], ["C", 0.8333, 0.5, 0.2349], ["C", 0.0, 0.8333, 0.2349], ["C", 0.0, 0.3333, 0.2349], ["H", 0.1667, 0.6667, 0.2584], ["H", 0.3333, 0.0, 0.2584], ["H", 0.1667, 0.1667, 0.2584], ["H", 0.3333, 0.5, 0.2584], ["H", 0.5, 0.8333, 0.2584], ["H", 0.5, 0.3333, 0.2584], ["H", 0.6667, 0.6667, 0.2584], ["H", 0.8333, 0.0, 0.2584], ["H", 0.6667, 0.1667, 0.2584], ["H", 0.8333, 0.5, 0.2584], ["H", 0.0, 0.8333, 0.2584], ["H", 0.0, 0.3333, 0.2584], ["O", 0.0048, 0.5416, 0.9646], ["Y", 0.8377, 0.9702, 0.669], ["O", 0.4729, 0.4836, 0.9659], ["O", 0.2001, 0.5911, 0.7896], ["O", 0.4663, 0.8514, 0.7719], ["O", 0.4955, 0.0252, 0.897], ["O", 0.3121, 0.6721, 0.9663], ["Y", 0.8078, 0.489, 0.7392], ["Si", 0.0238, 0.8016, 0.8102], ["O", 0.6624, 0.3257, 0.6375], ["Y", 0.954, 0.2605, 0.8718], ["Y", 0.9791, 0.4451, 0.8096], ["Y", 0.2174, 0.4004, 0.7762], ["O", 0.6281, 0.7778, 0.8935], ["O", 0.794, 0.126, 0.837], ["N", 0.417, 0.5309, 0.8601], ["O", 0.698, 0.0127, 0.6979], ["O", 0.3522, 0.7722, 0.7139], ["O", 0.0125, 0.0445, 0.7046], ["O", 0.8155, 0.6574, 0.6362], ["O", 0.4824, 0.5562, 0.7916], ["Y", 0.6554, 0.4741, 0.8172], ["O", 0.6988, 0.6024, 0.8604], ["Y", 0.4545, 0.2475, 0.7262], ["O", 0.3461, 0.1664, 0.9638], ["O", 0.9479, 0.8842, 0.7937], ["N", 0.5264, 0.6389, 0.6867], ["Y", 0.2152, 0.2064, 0.9355], ["Y", 0.952, 0.6509, 0.6671], ["O", 0.1852, 0.1953, 0.799], ["Y", 0.2687, 0.4608, 0.6993], ["N", 0.6882, 0.3618, 0.9048], ["Y", 0.6796, 0.1879, 0.6741], ["O", 0.8309, 0.1613, 0.9627], ["N", 0.1989, 0.8704, 0.8021], ["O", 0.0066, 0.4679, 0.8919], ["N", 0.236, 0.0691, 0.8789], ["Y", 0.0497, 0.8036, 0.9445], ["Y", 0.9181, 0.2077, 0.7295], ["Si", 0.3515, 0.4696, 0.8939], ["Y", 0.9106, 0.0744, 0.8034], ["N", 0.161, 0.8418, 0.6471], ["N", 0.8504, 0.1761, 0.6409], ["O", 0.9144, 0.6258, 0.8041], ["O", 0.7925, 0.4012, 0.8401], ["O", 0.4266, 0.3769, 0.9075], ["O", 0.7957, 0.0916, 0.9036], ["Y", 0.4197, 0.7255, 0.811], ["Y", 0.3282, 0.1009, 0.7949], ["O", 0.0273, 0.3252, 0.6853], ["O", 0.9663, 0.8772, 0.9013], ["Y", 0.821, 0.9288, 0.9311], ["O", 0.6646, 0.3332, 0.9658], ["O", 0.4172, 0.8601, 0.8464], ["O", 0.4477, 0.1158, 0.6872], ["Y", 0.9219, 0.87, 0.7403], ["Y", 0.6323, 0.4836, 0.9383], ["Si", 0.6673, 0.6316, 0.7034], ["Y", 0.4482, 0.8125, 0.9329], ["O", 0.5027, 0.5312, 0.6332], ["O", 0.5035, 0.001, 0.9631], ["O", 0.6583, 0.8149, 0.6369], ["O", 0.2089, 0.7615, 0.917], ["Y", 0.2671, 0.8699, 0.8742], ["N", 0.9928, 0.486, 0.6416], ["O", 0.007, 0.0696, 0.8547], ["Y", 0.49, 0.2292, 0.8796], ["O", 0.0083, 0.7098, 0.7341], ["N", 0.0243, 0.0057, 0.9586], ["O", 0.5268, 0.0101, 0.6387], ["N", 0.3607, 0.6794, 0.6423], ["O", 0.1545, 0.3426, 0.6368], ["Y", 0.1892, 0.0704, 0.6713], ["O", 0.1328, 0.4065, 0.7355], ["O", 0.014, 0.0127, 0.6382], ["N", 0.8243, 0.6797, 0.9591], ["Si", 0.0045, 0.3362, 0.6506], ["N", 0.6663, 0.6739, 0.7408], ["Y", 0.8533, 0.5331, 0.8782], ["O", 0.0989, 0.3605, 0.8333], ["Si", 0.5941, 0.6729, 0.8633], ["O", 0.8166, 0.996, 0.7558], ["O", 0.631, 0.79, 0.8367], ["O", 0.3544, 0.5898, 0.9153], ["Si", 0.5431, 0.5232, 0.7607], ["O", 0.4552, 0.2708, 0.8329], ["Y", 0.5809, 0.8499, 0.7335], ["Y", 0.1331, 0.5103, 0.9324], ["O", 0.769, 0.2883, 0.7207], ["O", 0.0262, 0.8218, 0.8493], ["Y", 0.513, 0.3726, 0.6608], ["O", 0.179, 0.3314, 0.8943], ["N", 0.6057, 0.4048, 0.7683], ["O", 0.956, 0.2781, 0.7792], ["O", 0.392, 0.4281, 0.7417], ["Si", 0.5095, 0.6723, 0.6512], ["Y", 0.2397, 0.7934, 0.7554], ["Y", 0.2436, 0.2755, 0.8448], ["O", 0.1603, 0.3447, 0.9625], ["Si", 0.0543, 0.9639, 0.8713], ["O", 0.3363, 0.1898, 0.6359], ["Y", 0.6783, 0.1826, 0.9335], ["Y", 0.6357, 0.9675, 0.8652], ["N", 0.674, 0.4751, 0.6993], ["Y", 0.3621, 0.8661, 0.67], ["O", 0.6403, 0.8318, 0.9622], ["O", 0.8252, 0.7702, 0.6929], ["O", 0.3248, 0.2891, 0.6913], ["O", 0.322, 0.0485, 0.7495]]}, "structure_after_r2scan": {"lattice_angstrom": [[9.228, 5.328, 0.0], [-9.228, 5.328, 0.0], [0.0, 0.0, 45.554]], "sites_fractional": [["Si", 0.9992, 0.4975, 0.6036], ["Si", 0.1663, 0.8333, 0.6074], ["Si", 0.0037, 0.9998, 0.6018], ["Si", 0.1665, 0.3332, 0.6004], ["Si", 0.3352, 0.6664, 0.604], ["Si", 0.3342, 0.1675, 0.6003], ["Si", 0.5003, 0.502, 0.597], ["Si", 0.666, 0.8299, 0.5997], ["Si", 0.5057, 0.0011, 0.6027], ["Si", 0.6697, 0.3308, 0.6015], ["Si", 0.8323, 0.6643, 0.601], ["Si", 0.8345, 0.1647, 0.6028], ["C", 0.1677, 0.6676, 0.5909], ["C", 0.3344, 0.9982, 0.5899], ["C", 0.1671, 0.1667, 0.5873], ["C", 0.3317, 0.5002, 0.5871], ["C", 0.5002, 0.8324, 0.588], ["C", 0.5028, 0.3342, 0.5874], ["C", 0.6685, 0.667, 0.586], ["C", 0.8342, 0.9977, 0.5887], ["C", 0.6691, 0.1654, 0.5878], ["C", 0.8345, 0.4986, 0.588], ["C", 0.0023, 0.8326, 0.589], ["C", 0.9994, 0.3321, 0.5875], ["Si", 0.167, 0.6673, 0.5479], ["Si", 0.3327, 0.9984, 0.5474], ["Si", 0.1662, 0.1664, 0.5461], ["Si", 0.332, 0.5004, 0.5459], ["Si", 0.4994, 0.8331, 0.5466], ["Si", 0.5008, 0.3332, 0.5459], ["Si", 0.6676, 0.6672, 0.5453], ["Si", 0.8334, 0.9997, 0.5466], ["Si", 0.6674, 0.1664, 0.5466], ["Si", 0.834, 0.4995, 0.5466], ["Si", 0.0014, 0.8331, 0.5471], ["Si", 0.9993, 0.3333, 0.5465], ["C", 0.1667, 0.5, 0.5326], ["C", 0.3333, 0.8333, 0.5326], ["C", 0.1667, 1.0, 0.5326], ["C", 0.3333, 0.3333, 0.5326], ["C", 0.5, 0.6667, 0.5326], ["C", 0.5, 0.1667, 0.5326], ["C", 0.6667, 0.5, 0.5326], ["C", 0.8333, 0.8333, 0.5326], ["C", 0.6667, 1.0, 0.5326], ["C", 0.8333, 0.3333, 0.5326], ["C", 0.0, 0.6667, 0.5326], ["C", 0.0, 0.1667, 0.5326], ["Si", 0.1667, 0.5, 0.491], ["Si", 0.3333, 0.8333, 0.491], ["Si", 0.1667, 1.0, 0.491], ["Si", 0.3333, 0.3333, 0.491], ["Si", 0.5, 0.6667, 0.491], ["Si", 0.5, 0.1667, 0.491], ["Si", 0.6667, 0.5, 0.491], ["Si", 0.8333, 0.8333, 0.491], ["Si", 0.6667, 1.0, 0.491], ["Si", 0.8333, 0.3333, 0.491], ["Si", 0.0, 0.6667, 0.491], ["Si", 0.0, 0.1667, 0.491], ["C", 0.1667, 0.6667, 0.4772], ["C", 0.3333, 0.0, 0.4772], ["C", 0.1667, 0.1667, 0.4772], ["C", 0.3333, 0.5, 0.4772], ["C", 0.5, 0.8333, 0.4772], ["C", 0.5, 0.3333, 0.4772], ["C", 0.6667, 0.6667, 0.4772], ["C", 0.8333, 0.0, 0.4772], ["C", 0.6667, 0.1667, 0.4772], ["C", 0.8333, 0.5, 0.4772], ["C", 0.0, 0.8333, 0.4772], ["C", 0.0, 0.3333, 0.4772], ["Si", 0.1667, 0.6667, 0.4357], ["Si", 0.3333, 0.0, 0.4357], ["Si", 0.1667, 0.1667, 0.4357], ["Si", 0.3333, 0.5, 0.4357], ["Si", 0.5, 0.8333, 0.4357], ["Si", 0.5, 0.3333, 0.4357], ["Si", 0.6667, 0.6667, 0.4357], ["Si", 0.8333, 0.0, 0.4357], ["Si", 0.6667, 0.1667, 0.4357], ["Si", 0.8333, 0.5, 0.4357], ["Si", 0.0, 0.8333, 0.4357], ["Si", 0.0, 0.3333, 0.4357], ["C", 1.0, 0.5, 0.4221], ["C", 0.1667, 0.8333, 0.4221], ["C", 0.0, 0.0, 0.4221], ["C", 0.1667, 0.3333, 0.4221], ["C", 0.3333, 0.6667, 0.4221], ["C", 0.3333, 0.1667, 0.4221], ["C", 0.5, 0.5, 0.4221], ["C", 0.6667, 0.8333, 0.4221], ["C", 0.5, 1.0, 0.4221], ["C", 0.6667, 0.3333, 0.4221], ["C", 0.8333, 0.6667, 0.4221], ["C", 0.8333, 0.1667, 0.4221], ["Si", 1.0, 0.5, 0.3805], ["Si", 0.1667, 0.8333, 0.3805], ["Si", 0.0, 0.0, 0.3805], ["Si", 0.1667, 0.3333, 0.3805], ["Si", 0.3333, 0.6667, 0.3805], ["Si", 0.3333, 0.1667, 0.3805], ["Si", 0.5, 0.5, 0.3805], ["Si", 0.6667, 0.8333, 0.3805], ["Si", 0.5, 1.0, 0.3805], ["Si", 0.6667, 0.3333, 0.3805], ["Si", 0.8333, 0.6667, 0.3805], ["Si", 0.8333, 0.1667, 0.3805], ["C", 0.1667, 0.6667, 0.3666], ["C", 0.3333, 0.0, 0.3666], ["C", 0.1667, 0.1667, 0.3666], ["C", 0.3333, 0.5, 0.3666], ["C", 0.5, 0.8333, 0.3666], ["C", 0.5, 0.3333, 0.3666], ["C", 0.6667, 0.6667, 0.3666], ["C", 0.8333, 0.0, 0.3666], ["C", 0.6667, 0.1667, 0.3666], ["C", 0.8333, 0.5, 0.3666], ["C", 0.0, 0.8333, 0.3666], ["C", 0.0, 0.3333, 0.3666], ["H", 0.1667, 0.6667, 0.3432], ["H", 0.3333, 0.0, 0.3432], ["H", 0.1667, 0.1667, 0.3432], ["H", 0.3333, 0.5, 0.3432], ["H", 0.5, 0.8333, 0.3432], ["H", 0.5, 0.3333, 0.3432], ["H", 0.6667, 0.6667, 0.3432], ["H", 0.8333, 0.0, 0.3432], ["H", 0.6667, 0.1667, 0.3432], ["H", 0.8333, 0.5, 0.3432], ["H", 0.0, 0.8333, 0.3432], ["H", 0.0, 0.3333, 0.3432], ["Si", 0.9955, 0.5075, 0.9999], ["Si", 0.1681, 0.8345, 0.0098], ["Si", 0.0037, 0.0018, 0.9954], ["Si", 0.1645, 0.3365, 0.9992], ["Si", 0.3301, 0.6658, 0.0017], ["Si", 0.3364, 0.1703, 0.9992], ["Si", 0.4932, 0.4982, 0.0003], ["Si", 0.661, 0.8324, 0.9982], ["Si", 0.5016, 0.9988, 0.999], ["Si", 0.6643, 0.3306, 0.001], ["Si", 0.8212, 0.6618, 0.9959], ["Si", 0.8355, 0.1697, 0.9985], ["C", 0.1648, 0.6666, 0.0158], ["C", 0.3358, 0.0026, 0.0136], ["C", 0.1662, 0.168, 0.0122], ["C", 0.329, 0.4996, 0.0145], ["C", 0.4979, 0.8331, 0.0139], ["C", 0.4991, 0.3335, 0.0144], ["C", 0.6628, 0.6677, 0.0128], ["C", 0.8343, 0.9993, 0.0113], ["C", 0.6661, 0.1644, 0.0137], ["C", 0.8286, 0.5017, 0.0135], ["C", 0.997, 0.8311, 0.0112], ["C", 0.9992, 0.3388, 0.0128], ["Si", 0.1663, 0.6655, 0.0569], ["Si", 0.3352, 0.0015, 0.0561], ["Si", 0.1662, 0.1674, 0.0542], ["Si", 0.3327, 0.4995, 0.0554], ["Si", 0.5007, 0.8335, 0.0551], ["Si", 0.4996, 0.3336, 0.0552], ["Si", 0.666, 0.6664, 0.0544], ["Si", 0.8339, 0.0001, 0.0538], ["Si", 0.667, 0.1657, 0.0549], ["Si", 0.8317, 0.5001, 0.0548], ["Si", 0.9981, 0.8323, 0.0554], ["Si", 0.9994, 0.3342, 0.0546], ["C", 0.1667, 0.5, 0.069], ["C", 0.3333, 0.8333, 0.069], ["C", 0.1667, 1.0, 0.069], ["C", 0.3333, 0.3333, 0.069], ["C", 0.5, 0.6667, 0.069], ["C", 0.5, 0.1667, 0.069], ["C", 0.6667, 0.5, 0.069], ["C", 0.8333, 0.8333, 0.069], ["C", 0.6667, 1.0, 0.069], ["C", 0.8333, 0.3333, 0.069], ["C", 0.0, 0.6667, 0.069], ["C", 0.0, 0.1667, 0.069], ["Si", 0.1667, 0.5, 0.1105], ["Si", 0.3333, 0.8333, 0.1105], ["Si", 0.1667, 1.0, 0.1105], ["Si", 0.3333, 0.3333, 0.1105], ["Si", 0.5, 0.6667, 0.1105], ["Si", 0.5, 0.1667, 0.1105], ["Si", 0.6667, 0.5, 0.1105], ["Si", 0.8333, 0.8333, 0.1105], ["Si", 0.6667, 1.0, 0.1105], ["Si", 0.8333, 0.3333, 0.1105], ["Si", 0.0, 0.6667, 0.1105], ["Si", 0.0, 0.1667, 0.1105], ["C", 0.1667, 0.6667, 0.1244], ["C", 0.3333, 0.0, 0.1244], ["C", 0.1667, 0.1667, 0.1244], ["C", 0.3333, 0.5, 0.1244], ["C", 0.5, 0.8333, 0.1244], ["C", 0.5, 0.3333, 0.1244], ["C", 0.6667, 0.6667, 0.1244], ["C", 0.8333, 0.0, 0.1244], ["C", 0.6667, 0.1667, 0.1244], ["C", 0.8333, 0.5, 0.1244], ["C", 0.0, 0.8333, 0.1244], ["C", 0.0, 0.3333, 0.1244], ["Si", 0.1667, 0.6667, 0.1658], ["Si", 0.3333, 0.0, 0.1658], ["Si", 0.1667, 0.1667, 0.1658], ["Si", 0.3333, 0.5, 0.1658], ["Si", 0.5, 0.8333, 0.1658], ["Si", 0.5, 0.3333, 0.1658], ["Si", 0.6667, 0.6667, 0.1658], ["Si", 0.8333, 0.0, 0.1658], ["Si", 0.6667, 0.1667, 0.1658], ["Si", 0.8333, 0.5, 0.1658], ["Si", 0.0, 0.8333, 0.1658], ["Si", 0.0, 0.3333, 0.1658], ["C", 1.0, 0.5, 0.1795], ["C", 0.1667, 0.8333, 0.1795], ["C", 0.0, 0.0, 0.1795], ["C", 0.1667, 0.3333, 0.1795], ["C", 0.3333, 0.6667, 0.1795], ["C", 0.3333, 0.1667, 0.1795], ["C", 0.5, 0.5, 0.1795], ["C", 0.6667, 0.8333, 0.1795], ["C", 0.5, 1.0, 0.1795], ["C", 0.6667, 0.3333, 0.1795], ["C", 0.8333, 0.6667, 0.1795], ["C", 0.8333, 0.1667, 0.1795], ["Si", 1.0, 0.5, 0.2211], ["Si", 0.1667, 0.8333, 0.2211], ["Si", 0.0, 0.0, 0.2211], ["Si", 0.1667, 0.3333, 0.2211], ["Si", 0.3333, 0.6667, 0.2211], ["Si", 0.3333, 0.1667, 0.2211], ["Si", 0.5, 0.5, 0.2211], ["Si", 0.6667, 0.8333, 0.2211], ["Si", 0.5, 1.0, 0.2211], ["Si", 0.6667, 0.3333, 0.2211], ["Si", 0.8333, 0.6667, 0.2211], ["Si", 0.8333, 0.1667, 0.2211], ["C", 0.1667, 0.6667, 0.2349], ["C", 0.3333, 0.0, 0.2349], ["C", 0.1667, 0.1667, 0.2349], ["C", 0.3333, 0.5, 0.2349], ["C", 0.5, 0.8333, 0.2349], ["C", 0.5, 0.3333, 0.2349], ["C", 0.6667, 0.6667, 0.2349], ["C", 0.8333, 0.0, 0.2349], ["C", 0.6667, 0.1667, 0.2349], ["C", 0.8333, 0.5, 0.2349], ["C", 0.0, 0.8333, 0.2349], ["C", 0.0, 0.3333, 0.2349], ["H", 0.1667, 0.6667, 0.2584], ["H", 0.3333, 0.0, 0.2584], ["H", 0.1667, 0.1667, 0.2584], ["H", 0.3333, 0.5, 0.2584], ["H", 0.5, 0.8333, 0.2584], ["H", 0.5, 0.3333, 0.2584], ["H", 0.6667, 0.6667, 0.2584], ["H", 0.8333, 0.0, 0.2584], ["H", 0.6667, 0.1667, 0.2584], ["H", 0.8333, 0.5, 0.2584], ["H", 0.0, 0.8333, 0.2584], ["H", 0.0, 0.3333, 0.2584], ["O", 0.0105, 0.5505, 0.965], ["Y", 0.8378, 0.9583, 0.6688], ["O", 0.4777, 0.4866, 0.9654], ["O", 0.2021, 0.5613, 0.7897], ["O", 0.4638, 0.8243, 0.7713], ["O", 0.489, 0.9951, 0.8972], ["O", 0.3088, 0.6636, 0.9666], ["Y", 0.8092, 0.4723, 0.7389], ["Si", 0.0195, 0.7709, 0.8091], ["O", 0.661, 0.3187, 0.6375], ["Y", 0.9452, 0.2334, 0.872], ["Y", 0.9826, 0.4197, 0.8088], ["Y", 0.2184, 0.3708, 0.7763], ["O", 0.6326, 0.7418, 0.893], ["O", 0.7857, 0.0943, 0.837], ["N", 0.4123, 0.5037, 0.8595], ["O", 0.6964, 0.9981, 0.6976], ["O", 0.3509, 0.752, 0.7134], ["O", 0.0117, 0.0311, 0.7045], ["O", 0.8213, 0.6562, 0.6365], ["O", 0.4816, 0.529, 0.7922], ["Y", 0.6562, 0.4388, 0.8166], ["O", 0.694, 0.5686, 0.8582], ["Y", 0.451, 0.2262, 0.7267], ["O", 0.3457, 0.165, 0.9637], ["O", 0.9469, 0.8574, 0.7928], ["N", 0.5258, 0.6234, 0.6867], ["Y", 0.2046, 0.1939, 0.9363], ["Y", 0.9511, 0.6394, 0.6678], ["O", 0.1846, 0.1656, 0.7996], ["Y", 0.2668, 0.4451, 0.6996], ["N", 0.6812, 0.3392, 0.9044], ["Y", 0.6806, 0.178, 0.6738], ["O", 0.842, 0.1778, 0.9631], ["N", 0.1954, 0.839, 0.8017], ["O", 0.996, 0.4369, 0.894], ["N", 0.2306, 0.0378, 0.876], ["Y", 0.0456, 0.7839, 0.9442], ["Y", 0.9165, 0.1874, 0.7295], ["Si", 0.3445, 0.4495, 0.8934], ["Y", 0.9077, 0.0469, 0.8037], ["N", 0.1624, 0.8344, 0.6467], ["N", 0.8505, 0.1692, 0.6408], ["O", 0.9126, 0.5964, 0.8006], ["O", 0.805, 0.3802, 0.8403], ["O", 0.4175, 0.3555, 0.9077], ["O", 0.7884, 0.0591, 0.9041], ["Y", 0.4202, 0.6987, 0.8105], ["Y", 0.3263, 0.0697, 0.7958], ["O", 0.0261, 0.3173, 0.6855], ["O", 0.9661, 0.8375, 0.9007], ["Y", 0.8129, 0.8876, 0.9296], ["O", 0.6629, 0.3237, 0.9654], ["O", 0.415, 0.8285, 0.8466], ["O", 0.4482, 0.1044, 0.687], ["Y", 0.923, 0.8525, 0.7396], ["Y", 0.6243, 0.4652, 0.9377], ["Si", 0.6663, 0.6152, 0.7038], ["Y", 0.4446, 0.8, 0.9332], ["O", 0.5028, 0.5216, 0.6334], ["O", 0.5005, 0.9928, 0.963], ["O", 0.6567, 0.8063, 0.6371], ["O", 0.2022, 0.7412, 0.9174], ["Y", 0.2647, 0.8411, 0.8735], ["N", 0.9921, 0.4789, 0.6416], ["O", 0.9951, 0.0344, 0.8555], ["Y", 0.4814, 0.2014, 0.8805], ["O", 0.0104, 0.6911, 0.7306], ["N", 0.0206, 0.9908, 0.9578], ["O", 0.5241, 0.0026, 0.6385], ["N", 0.3623, 0.6718, 0.6422], ["O", 0.1542, 0.3374, 0.6368], ["Y", 0.1884, 0.0585, 0.6704], ["O", 0.1327, 0.3825, 0.736], ["O", 0.014, 0.0068, 0.6379], ["N", 0.8176, 0.6702, 0.9579], ["Si", 0.0039, 0.3292, 0.6507], ["N", 0.665, 0.6519, 0.7413], ["Y", 0.8519, 0.5096, 0.8785], ["O", 0.0905, 0.3252, 0.8336], ["Si", 0.5911, 0.6401, 0.8623], ["O", 0.8148, 0.9731, 0.7554], ["O", 0.6294, 0.7612, 0.8364], ["O", 0.3465, 0.5736, 0.9138], ["Si", 0.5436, 0.5007, 0.7612], ["O", 0.4568, 0.2411, 0.8333], ["Y", 0.5805, 0.8297, 0.7327], ["Y", 0.1287, 0.4964, 0.9333], ["O", 0.7701, 0.2718, 0.721], ["O", 0.0156, 0.7868, 0.8478], ["Y", 0.5107, 0.3613, 0.6614], ["O", 0.1728, 0.3084, 0.8938], ["N", 0.6044, 0.3801, 0.7676], ["O", 0.9574, 0.2498, 0.7793], ["O", 0.3931, 0.4082, 0.7419], ["Si", 0.509, 0.6616, 0.6515], ["Y", 0.2394, 0.77, 0.7546], ["Y", 0.238, 0.2439, 0.8453], ["O", 0.1606, 0.3381, 0.9629], ["Si", 0.048, 0.9292, 0.8702], ["O", 0.3347, 0.1834, 0.6358], ["Y", 0.6813, 0.168, 0.9336], ["Y", 0.6331, 0.9351, 0.8655], ["N", 0.6775, 0.4618, 0.6987], ["Y", 0.3613, 0.855, 0.6698], ["O", 0.6421, 0.8313, 0.9619], ["O", 0.8205, 0.7587, 0.6936], ["O", 0.3227, 0.2737, 0.6917], ["O", 0.3207, 0.0238, 0.7499]]}, "definitions": "The barrier for holes is the channel's valence edge less the insulator's, and that for electrons is the insulator's conduction edge less the channel's. By our own rule, the glass's valence edge passes over one filled level for every 20 anions, which in oxides usually puts it 0.2 to 0.7 eV under the highest, and with nitrogen can put it further. Its conduction edge passes over up to as many empty levels that are spread over fewer than ten atoms.", "run_times": ["r²SCAN and HSE06 on the channel's crystal (8 atoms): 8 s on 16 vCPUs (Intel Xeon).", "melt, quench and vibrations of the glass with PET-MAD, 6 runs (103 atoms): 1,807 to 1,967 s each on 4 vCPUs (AMD EPYC).", "r²SCAN relaxation of the glass in the DFT code, 6 runs (103 atoms): 127 to 944 s each on 16 vCPUs (AMD EPYC).", "levels of the glass in the DFT code, once with HSE06 and twice with dielectric-dependent PBE0, 6 runs (103 atoms): 191 to 535 s each on 16 vCPUs (AMD EPYC, Intel Xeon).", "melt and quench of the insulator on the channel with PET-MAD, 10 runs (277 atoms): 583 to 3,719 s each on 16 vCPUs (AMD EPYC, Intel Xeon).", "r²SCAN relaxation of the stack in the DFT code, 10 runs (373 atoms): 190 to 739 s each on 16 vCPUs (AMD EPYC, Intel Xeon)."]}